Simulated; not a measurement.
{"formula": "YSc2Au4In", "space_group": "R-3m", "property": "Bader charges", "method": {"name": "r²SCAN, with Bader's analysis of the density", "program": "our DFT code", "known_error": "In our tests on over 100 crystals, our DFT code's and VASP's mean charges of an element differed by 0.01 e in the median, and by about 0.3 e at most, in perchlorates, where our DFT code's match a calculation with all the electrons."}, "notes": ["Sites are numbered by element in the order of the structure's list, and are given only where an element's atoms differ by 0.05 e or more.", "A Bader charge is not an oxidation state: in a salt it's usually smaller, and in an alloy it also counts how the atoms share the space.", "Our own script averages the atoms' charges, and gives any maximum of the density on a bond between two like atoms of a non-metal or metalloid to those atoms.", "Electrons between the atoms, as in an electride, count as an atom's unless the density has a maximum there.", "The values leave out spin–orbit coupling."], "structure": {"cell": {"a": 4.755, "c": 25.076}, "sites": [["Y", "3a", 0, 0, 0], ["Sc", "6c", 0, 0, 0.2422], ["Au", "6c", 0, 0, 0.1187], ["Au", "6c", 0, 0, 0.3849], ["In", "3b", 0, 0, 0.5]], "relaxed_in": "r²SCAN", "starting_structure": "a calculated one from the Alexandria database"}, "values": {"mean_charges_e": {"Y": 1.8, "Sc": 1.64, "Au": -1.37, "In": 0.42}, "charges_of_unlike_sites_e": {"Au1": -1.32, "Au2": -1.43}, "mean_basin_volumes_Å3": {"Y": 14.8, "Sc": 11.4, "Au": 26.9, "In": 18.7}}, "ground_state": {"method": "r²SCAN", "program": "our DFT code", "energy_above_hull_meV_per_atom": 96, "magnetic_order": "none"}, "run_times": {"this_property": ["Our DFT code, r²SCAN single point with Bader charges (8 atoms, 578 k-points): 18 s on 4 vCPUs (AMD EPYC)."]}}